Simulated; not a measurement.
{"formula": "Li4SnSb2", "space_group": "R-3m", "property": "Mössbauer parameters", "of": {"nucleus": "121Sb"}, "method": {"name": "r²SCAN", "program": "dft", "known_error": "In our tests its isomer shifts missed 16 measured ones by 0.5 mm/s on average, and its quadrupole couplings missed 83 measured ones of various elements, three of them Sb's, by 10% in the median."}, "notes": ["The parameters are for atoms at rest. Velocities are for the γ ray of 37.13 keV. The coupling is eQVzz, for the ground level's tabulated quadrupole moment Q of −543 mb (Stone, IAEA, INDC(NDS)-0833, 2021).", "The isomer shift is against InSb, from the density at the nucleus by a straight line that is fitted to the measured shifts of 16 sites. In our tests that line put InSb itself at +0.47 mm/s, and not at zero. How well it ranks similar crystals hasn't been tested.", "Spin–orbit coupling is left out, which can move the gradients at and beside Sn and Sb. In our tests it moved some heavy elements' by next to nothing, and Bi's in Bi₂Se₃ by over half.", "The remaining notes are on the crystal's structure and ground state.", "With spin–orbit coupling a gap in r²SCAN is usually too narrow, so it needn't be nearer the real one than the gap without."], "caution": "The crystal's structure or ground state is in some doubt; see the notes after the results.", "values": {"sites": {"Sb": {"isomer_shift_mm_per_s": 0.64, "quadrupole_coupling_mm_per_s": -0.59, "Vzz_1e21_V_per_m2": 1.34, "asymmetry": 0, "Vzz_axis": "along c (towards a neighbouring Li)"}}}, "structure": {"cell": {"a": 4.776, "c": 23.496}, "sites": [["Li", "6c", 0, 0, 0.1305], ["Li", "6c", 0, 0, 0.3867], ["Sn", "3a", 0, 0, 0], ["Sb", "6c", 0, 0, 0.2513]], "relaxed_in": "r²SCAN", "starting_structure": "a calculated one from the Alexandria database"}, "ground_state": {"method": "r²SCAN", "program": "dft", "energy_above_hull_meV_per_atom": 63, "magnetic_order": "none"}, "notes_on_the_results": {"notes": ["By Löwdin's projections, Sb's valence shell holds 1.67 s and 4.31 p electrons, of which the p orbital along the axis of Vzz holds 1.43 electrons, and the two across it 1.44 each on average. These counts move charge from anions to cations, so they compare only between sites with like neighbours, and to about 0.03 electron. In our tests an imbalance of under 0.2 electron followed the gradient poorly. In a few test crystals an s electron was worth about −19 mm/s of shift, and a p electron +1.", "The remaining notes are on the crystal's structure and ground state.", "Without spin–orbit coupling, a narrow gap in r²SCAN of a compound of Sb, Te, Hg or Tl can be too wide as well as too narrow."]}, "run_times": {"this_property": ["r²SCAN single point with electric field gradients (7 atoms, 256 k-points): 8 s on 4 vCPUs (Intel Xeon).", "r²SCAN single point (7 atoms, 256 k-points): 9 s on 4 vCPUs (Intel Xeon).", "Together these used 68 vCPU-seconds."]}}